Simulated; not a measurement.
{"formula": "TlSrSbI6", "space_group": "P312", "property": "refractive index and optical absorption", "method": {"name": "r²SCAN with spin–orbit coupling, by independent particles, with the shift that would give HSE06's gap without the coupling, and without excitons, local fields or phonons", "program": "dft", "known_error": "In our tests it missed 15 measured gaps of compounds of Tl, Pb or Bi by 0.4 eV on average, mostly too low, and eight refractive indices were 4% too high."}, "notes": ["Each transition is smeared by 0.1 eV, which limits how well an onset is placed.", "In our tests on five halides of Tl or Pb, HSE06's gap with the coupling was 0.4 to 1.0 eV narrower than the measured one.", "The remaining notes are on the crystal's structure and ground state.", "Without spin–orbit coupling, the gap in r²SCAN+rVV10 of a halide of Tl or Pb is typically about 10% too narrow.", "With spin–orbit coupling a gap in r²SCAN+rVV10 is usually too narrow, so it needn't be nearer the real one than the gap without."], "structure": {"cell": {"a": 8.022, "c": 7.325}, "sites": [["Tl", "1a", 0, 0, 0], ["Sr", "1d", "1/3", "2/3", 0.5], ["Sb", "1f", "2/3", "1/3", 0.5], ["I", "6l", 0.369, 0.0219, 0.7452]], "relaxed_in": "r²SCAN+rVV10", "starting_structure": "a calculated one from the Alexandria database"}, "values": {"refractive_index_at_long_wavelengths": 2.35, "electronic_permittivity": 5.54, "refractive_index_at_589_nm": 2.7, "refractive_index_at_589_nm_by_polarisation": {"across c": 2.69, "along c": 2.7}, "birefringence_at_long_wavelengths": 0.009, "birefringence_at_589_nm": 0.003, "abbe_number": null, "onset_of_direct_absorption_at_1_per_μm_eV": 2.33, "onset_above_band_gap_eV": 0.37, "onset_of_direct_absorption_at_10_per_μm_eV": 2.66, "direct_absorption_at_589_nm_per_μm": 0, "efficiency_of_an_ideal_solar_cell_0.5_μm_thick_by_direct_absorption_percent": 12.4}, "ground_state": {"method": "r²SCAN+rVV10", "program": "dft", "energy_above_hull_meV_per_atom": 47, "magnetic_order": "none"}, "notes_on_the_results": {"notes": ["Every transition is moved up by 0.35 eV, which without the coupling would make the least direct gap 2.78 eV, as in HSE06. The coupling narrows r²SCAN's least direct gap by 0.45 eV, to 1.98 eV, which the shift makes 2.33 eV. It narrows r²SCAN's band gap by 0.44 eV, and the same change turns the 2.41 eV in HSE06 into 1.97 eV.", "Some polarisation reaches 1 per μm at 2.33 eV, and at 2.52 eV all of them do, a spread of 0.19 eV. By axis, it is first reached at 2.33 eV across c and 2.52 eV along c.", "Up to 9 eV, the mean ε₂, smoothed by 0.1 eV, has peaks of 6.3 at 4.0 eV and 4.4 at 8.3 eV.", "The mean index rises by 0.5180 from 656 to 486 nm, for an Abbe number of 3.3, which doesn't count, since the crystal absorbs at or near those wavelengths.", "Sunlight (AM1.5G) offers 15.3 mA/cm² above the band gap of 1.97 eV, of which a film 500 nm thick on a mirror, with no reflection at its front, absorbs 8.1 by direct transitions. With only the radiative loss of a perfect absorber with that gap, a film's efficiency would be 12.4%. With so indirect a gap a real film also absorbs with a phonon's help, as silicon does, and could be far more efficient.", "Without the coupling, by the same functional and shift, absorption would reach 1 per μm at 2.78 eV, which is 0.37 eV above its band gap of 2.41 eV; the index at 589 nm would be 2.57; a film's efficiency would be 6.2%."]}, "run_times": {"this_property": ["r²SCAN single point, 2 runs (9 atoms): 16 s (36 k-points) and 24 s (5×5×5 k-mesh) on 4 vCPUs (Intel Xeon).", "r²SCAN single point with band energies, 4 runs (9 atoms, 36 k-points): from 25 s (bands at 24 k-points) to 48 s (bands at 33 k-points) on 4 vCPUs (Intel Xeon), summing to 2.5 min.", "HSE06 single point with band energies (9 atoms, 36 k-points, bands at 4 k-points): 79 s on 16 vCPUs (Intel Xeon).", "r²SCAN+SOC single point with band energies (9 atoms, 36 k-points, with a search for the band edges over many further k-points): 28 s on 16 vCPUs (Intel Xeon).", "r²SCAN+SOC single point with independent-particle optics (9 atoms, 80 k-points, 2,160-point k-mesh for the optics, 286 bands): 14 min on 16 vCPUs (Intel Xeon).", "r²SCAN single point with independent-particle optics (9 atoms, 80 k-points, 2,160-point k-mesh for the optics, 143 bands): 2.9 min on 16 vCPUs (Intel Xeon).", "r²SCAN single point with independent-particle optics (9 atoms, 4×4×4 k-mesh, 143 bands, k·p interpolation between the k-points): 1.9 min on 4 vCPUs (Intel Xeon).", "Together these used 5.4 vCPU-hours."]}}